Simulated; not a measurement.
{"material": "amorphous Lu₄₈Zr₄₅Ta₇ oxide", "nominal_atomic_percent": {"Lu": 17.17, "O": 64.22, "Ta": 2.5, "Zr": 16.1}, "how_its_cells_were_made": "The learned potential PET-MAD-S 1.6 cooled 6 melts of about 102 atoms (starting temperature 3700 to 4300 K) at 82 to 95 K/ps, with its pressure corrected to DFT's, to 45% of their starting temperature, and then to 300 K in a few ps. VASP, in r²SCAN+rVV10 without spin, then relaxed each glass's atoms and volume at 0 K. Springs kept the hot anions from pairing. So fast a quench leaves more disorder than a real glass has, and the composition may really crystallise or unmix.", "cell": "Number 5 of 6. One cell's values scatter about the glass's.", "atoms_in_the_cell": {"Lu": 17, "O": 65, "Ta": 3, "Zr": 16}, "structure": {"method": "A learned potential's quench, last relaxed in r²SCAN+rVV10 by our DFT code.", "cubic_cell_side_angstrom": 11.118, "positions_angstrom": {"Lu": [[1.52, 6.07, 7.11], [0.56, 9.35, 7.01], [10.31, 1.06, 4.67], [5.59, 10.67, 3.4], [4.4, 6.91, 9.8], [6.01, 1.35, 9.44], [3.09, 0.21, 8.81], [2.34, 5.98, 1.98], [0.82, 2.66, 7.93], [6.95, 3.67, 3.64], [0.34, 9.63, 2.4], [3.98, 3.15, 6.43], [9.32, 7.48, 0.58], [0.33, 0.13, 10.58], [11.05, 7.08, 4.35], [9.28, 4.22, 5.91], [1.29, 3.91, 4.63]], "O": [[9.63, 7.72, 2.78], [8.81, 5.04, 3.89], [9.75, 10.78, 2.99], [6.03, 5.5, 9.56], [10.83, 2.77, 6.05], [8.52, 7.5, 9.62], [2.15, 4.04, 6.9], [8.47, 2.22, 4.51], [10.83, 3.57, 0.55], [7.5, 1.74, 7.81], [5.64, 3.55, 1.86], [9.95, 2.06, 8.96], [2.17, 9.83, 10.16], [2.55, 7.1, 8.7], [11.04, 7.44, 8.2], [6.69, 10.25, 5.45], [2.78, 1.51, 7.14], [1.52, 7.87, 5.68], [2.61, 7.2, 0.23], [6.21, 5.83, 3.87], [8.85, 5.08, 10.46], [8.27, 3.64, 1.55], [5.1, 2.92, 8.23], [11.02, 5.48, 5.7], [4.87, 5.89, 0.71], [8.92, 0.19, 6.22], [4.05, 0.81, 2.28], [0.04, 4.71, 8.51], [5.18, 0.04, 7.81], [7.11, 3.13, 10.16], [4.45, 7.75, 5.59], [6.91, 0.49, 2.04], [2.74, 2.19, 4.61], [10.14, 8.97, 5.49], [0.42, 5.38, 2.99], [4.37, 0.48, 10.53], [2.61, 3.93, 2.48], [4.12, 9.3, 2.22], [1.48, 11.07, 1.31], [6.62, 8.59, 3.05], [9.55, 1.01, 0.25], [7.56, 10.94, 9.74], [10.96, 6.53, 10.66], [0.61, 0.2, 6.11], [5.42, 8.46, 10.97], [7.05, 3.59, 6.03], [8.12, 9.35, 7.79], [4.73, 3.96, 4.46], [5.06, 5.26, 6.77], [10.9, 9.09, 0.35], [7.86, 7.56, 5.45], [2.81, 9.88, 7.15], [8.55, 5.16, 7.76], [11.05, 2.65, 3.41], [1.56, 1.45, 9.55], [1.69, 10.18, 4.0], [1.44, 7.81, 2.92], [5.68, 1.6, 4.47], [5.51, 8.32, 8.38], [2.73, 5.63, 4.99], [7.37, 6.46, 1.44], [4.07, 10.22, 4.93], [10.67, 10.4, 8.69], [7.97, 9.13, 0.5], [3.95, 6.9, 3.13]], "Ta": [[4.62, 5.89, 5.0], [9.86, 5.99, 9.02], [8.32, 9.29, 5.98]], "Zr": [[7.11, 8.9, 9.7], [8.49, 10.86, 1.38], [9.24, 3.0, 10.68], [3.37, 10.65, 0.88], [2.49, 0.36, 5.46], [7.16, 1.44, 5.83], [7.84, 6.98, 3.49], [4.05, 2.73, 2.92], [1.25, 7.92, 10.12], [10.18, 4.01, 2.35], [9.0, 0.36, 8.35], [6.62, 4.74, 0.41], [2.91, 8.5, 4.21], [6.57, 4.28, 8.04], [4.85, 9.47, 6.83], [5.37, 7.62, 1.71]]}}, "density": {"method": "The volume that VASP's r²SCAN+rVV10 gave after the learned potential's quench.", "known_error": "It was 4% from the measured density (root mean square) in 45 oxide glasses and dense films.", "g_per_cm3": 7.27}, "thermal_conductivity": {"method": "Calculated by the harmonic theory of Allen and Feldman, in r²SCAN+rVV10 without spin, by our plane-wave PAW DFT code. That relaxed the cell's atoms again at its volume, to 0.003 eV/Å, and found its force constants by perturbation theory, at 500 eV and Γ. They were interpolated to 4×4×4 wavevectors, with the long-ranged forces of the Born charges. A mode's diffusivity sums its couplings to the others by the heat flux, and we gave that sum's delta function a Gaussian's standard deviation of 1 meV, which is four spacings of the lower half of the modes. The modes have Bose–Einstein statistics, and the structure is frozen at every temperature. Anharmonicity, the long free paths of sound waves, any electrons' heat and a film's interfaces are left out.", "known_error": "It usually reads low, and it failed its check on films. For about 55 bulk oxide glasses at room temperature, it gave a median 0.8 of the measured value, and 0.65 to 1.1 for eight in ten. About a quarter of those were measured as diffusivities, which we multiplied by our own heat capacities. For 19 oxide and nitride films the median was 0.8 too, but that range was 0.5 to 1.6, and it predicted the changes between one laboratory's films no better than assuming none. In–Zn and In–Ga–Zn oxides read 0.45 to 0.75, and no oxide of Hf or Zr could be checked. Other temperatures are nearly unchecked, and the cold values can be much lower still, as Si₃N₄'s was at 100 K.", "at_300_k_w_per_m_k": 0.751, "along_x_y_and_z_at_300_k_w_per_m_k": [0.731, 0.77, 0.754], "by_temperature_w_per_m_k": {"100 K": 0.387, "150 K": 0.525, "200 K": 0.628, "250 K": 0.7, "300 K": 0.751, "400 K": 0.814, "500 K": 0.849, "600 K": 0.869}}, "dielectric_response": {"method": "Perturbation theory in r²SCAN+rVV10 by our DFT code, on a shifted 2×2×2 mesh, with the ions' part from the harmonic modes at Γ. One soft mode can dominate that part in a cell.", "known_error": "These weren't themselves checked against measurements. In 356 oxide cells both constants were a median 2% above those of a method in VASP, whose static constant erred by about 25% against measured oxides. That one was 1.6 to 1.8 times too high for five of nine films with much La or Zr, and only 0.4 to 0.6 of the four highest measured constants, those of Nb₂O₅, SrTa₂O₆, LaLuO₃ and a bismuth borate.", "electronic_dielectric_constant": 4.19, "static_dielectric_constant": 20.5, "mean_born_charges_e": {"Lu": 3.72, "O": -2.47, "Ta": 5.96, "Zr": 4.97}}, "run_times": ["r²SCAN+rVV10 relaxation, perturbation theory with a field and Allen–Feldman sums in our DFT code (101 atoms): 913 s on 16 vCPUs (AMD EPYC)."]}